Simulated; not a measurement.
{"formula": "ZnO", "space_group": "P6_3mc", "property": "relaxed structure and ground state", "method": {"name": "vdW-DF2", "program": "VASP 6.6.1", "in_general": "The crystal is relaxed with density functional theory in VASP, a plane-wave PAW code, using vdW-DF2, a nonlocal van der Waals functional, with spin. DFT starts from a learned potential's guess (PET-MAD or PET-OMat) where that lies near the starting structure, and from the starting structure too where the guess goes far. A few collinear magnetic orders are tried wherever a moment survives, and the relaxation keeps the starting symmetry unless such an order lowers it. All this is at 0 K, for perfectly ordered crystals, without zero-point energy, spin–orbit coupling or a Hubbard U. VASP gives the energies, forces and stresses, and our own optimiser moves the atoms and the cell, with the stress corrected for the finite cutoff."}, "values": {"volume_Å3_per_atom": 13.02, "density_g_per_cm3": 5.19, "formation_energy_eV_per_atom": -1.664, "band_gap_eV": 0.69, "least_direct_gap_eV": 0.69, "magnetic_order": "none"}, "structure": {"cell": {"a": 3.336, "c": 5.405}, "sites": [["Zn", "2b", "1/3", "2/3", 0], ["O", "2b", "1/3", "2/3", 0.378]], "relaxed_in": "vdW-DF2", "starting_structure": "a measured one from the Crystallography Open Database", "before_relaxation": {"space_group": "P6_3mc", "cell": {"a": 3.249, "c": 5.206}, "sites": [["Zn", "2b", "1/3", "2/3", 0], ["O", "2b", "1/3", "2/3", 0.379]]}}, "measured": ["Measured at 298 K: a = 3.249 Å and c = 5.206 Å (Schreyer et al., Journal of Applied Crystallography, 2014; COD 2300450). The relaxed volume is 9.5% larger. In the measured cell, the relaxed fractional coordinates put every atom within 0.01 Å of its measured place."], "notes_on_the_results": {"notes": ["Relaxed ZnO: space group P6_3mc, 4 atoms in the primitive cell, 13.02 Å³ per atom, 5.19 g/cm³", "Neighbours: Zn has 4 O at 2.04 Å [ZnO₄ tetrahedron]. O has 4 Zn at 2.04 Å. The shortest Zn–Zn distance is 3.32 Å.", "Formation energy: −1.664 eV per atom, from hcp Zn (space group P6_3/mmc) and O₂ molecules.", "Magnetism: no moments survive from a start with parallel spins.", "Band gap (vdW-DF2): 0.69 eV, direct, at Γ."]}, "run_times": {"this_calculation": ["VASP, vdW-DF2 single point, 3 runs (4 atoms): from 18 s (144 k-points, spin-polarised, light settings) to 25 s (486 k-points) on 16 vCPUs (AMD EPYC), summing to 66 s.", "The learned potential PET-OMat, finite-difference Hessian to precondition DFT's relaxation (4 atoms): 7 s on 4 vCPUs (AMD EPYC).", "VASP, vdW-DF2 relaxation (4 atoms, 245 k-points, 3 steps): 32 s on 16 vCPUs (AMD EPYC).", "VASP, vdW-DF2 single point with band energies (4 atoms, 486 k-points, bands at 191 k-points): 30 s on 16 vCPUs (AMD EPYC).", "Together these used 35 vCPU-minutes."]}}